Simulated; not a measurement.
{"material": "amorphous ZrO₂", "defect": "Ce in place of Zr", "method": "These results are calculated by density functional theory, in the hybrid HSE06 unless a key names another functional. The film is modelled by 6 periodic cells, with no surface, which were chosen from 12 for a low energy and a wide gap. First the learned potential PET-MAD-S 1.6 quenched them from the melt at about 70 K/ps, with springs to keep hot anions from pairing. r²SCAN then aged each by keeping whichever of over 100 local disturbances lowered it, and r²SCAN+rVV10 relaxed it to zero stress. Plain r²SCAN then relaxed its atoms once more. Each site is a random Zr atom of a cell. The film only relaxes about the defect, and isn't melted or annealed with it, so an impurity that was there during growth may be bonded otherwise. Our plane-wave PAW DFT code relaxed each charge at fixed volume and spin, first in r²SCAN (500 eV) from distorted starts and from the neighbouring charges' structures, and then in HSE06 (450 eV) from the best of those, at Γ. Spin–orbit coupling and zero-point motion are left out. Charged cells have Kumagai and Oba's correction, and vertical levels that of Gake et al., both in our own code, with the film's dielectric constants from perturbation theory in r²SCAN, at Γ in one to three of its cells.", "known_error": "In our tests, mostly on vacancies, H and main-group guests in oxides and nitrides, a site's thermodynamic level in HSE06 moved by 0.05 eV in VASP at the same structures (root mean square), by 0.2 in a cell four times as large, and by 0.2 with 60% more starts, which moved a mean of six sites by 0.1. Most hardly moved, and a few by 1 eV or more. Those starts moved HSE06's vertical levels by 0.4 eV, and formation energies in both HSE06 and r²SCAN by 0.2, apart from two sites in Si₃N₄. Where we compared them, HSE06's gaps of such cells lay from about 1.5 eV under measured ones (SiO₂ and AlN) to about 1 over (Nb₂O₅), so whether a level near an edge is in a real film's gap isn't settled.", "check_against_measurements": "In HSE06, eleven vertical levels in amorphous oxides were 0.9 eV from measured absorption, photoemission and detrapping energies (root mean square), which misses our bar of 0.6, though an absorption also has the attraction that these leave out. The error in a change was 1.2 eV, against 2.1 for predicting none. HSE06's thermodynamic levels in two silicate glasses failed against redox potentials in melts: under 80% of pairs were in order, and changes were worse than predicting none. A melt compensates each charge and these cells don't, and the errors follow the defect's charge, by about 1 eV for each unit.", "definitions": "A level is the Fermi level at which two relaxed charges are equal in energy, whatever barrier lies between them. A vertical level keeps the atoms of its first charge, and has no attraction between electron and hole. Each method's edges are its own highest filled and lowest empty levels of the same cell with nothing added. They can be tail states, and they and the film's own traps can lie on the miscoordinated atoms that a fast quench leaves. U is the level at which a charge gains an electron less that at which it loses one. It is given only at sites where every carrier is on or beside the defect, and the spin on the Ce changes in both steps with no bond between anions made or broken, so its mean needn't be the difference of the mean levels. A carrier counts as spread if under about half of it lies in a sphere of 15 atoms' volume. So small a cell can't hold a shallow, hydrogen-like state. A state with no unpaired electron is spin-restricted. Each method has its own state of each charge, which is the lowest that it found, except that one with a spread carrier has to be 0.7 eV lower to count, and one with a carrier trapped elsewhere 0.5 eV. Charges that weren't tried can be lower, as the film itself can trap further carriers. A bond is any contact within 0.45 Å of the covalent radii's sum that no third atom bridges at over 80°. Formation energies have the Fermi level at the method's own valence edge, and exchange atoms with fcc Ce and ω-Zr. They leave out what the glass itself gained, where undoing the defect shows a gain. If the Ce held all the change, its formal valence would be the charge plus 4. An atom's spin or share is that in its Voronoi cell.", "charges_tried": ["+1", "0", "−1"], "site": "2 of 6", "place_angstrom": [7.44, 0.43, 2.96], "bonds_of_the_Zr_that_was_there_in_r2scan": "O at 2.05, O at 2.07, O at 2.11, O at 2.14, O at 2.16, O at 2.17 Å", "the_host_cells_atoms_by_number_of_bonds_in_r2scan": {"O": {"2": 3, "3": 43, "4": 26}, "Zr": {"5": 1, "6": 15, "7": 16, "8": 4}}, "structure_before_relaxing_made_from_the_r2scan_host": {"lattice_angstrom": [[10.861, 0.151, -0.11], [0.15, 10.76, 0.045], [-0.113, 0.045, 11.464]], "positions_angstrom": {"O1": [0.73, 4.31, 7.29], "O2": [6.19, 6.11, 2.67], "O3": [8.78, 1.59, 7.95], "O4": [4.35, 8.71, 2.46], "O5": [4.2, 3.57, 3.59], "O6": [9.13, 3.8, 9.23], "O7": [7.6, 9.47, 9.8], "O8": [1.07, 7.69, 3.89], "O9": [5.86, 8.81, 6.15], "O10": [7.68, 1.45, 10.52], "O11": [7.83, 4.8, 4.19], "O12": [6.76, 4.52, 10.33], "O13": [4.13, 9.44, 11.27], "O14": [4.54, 1.29, 11.32], "O15": [1.92, 7.58, 10.97], "O16": [0.41, 2.26, 9.18], "O17": [2.06, 2.89, 0.31], "O18": [6.11, 3.83, 1.19], "O19": [1.89, 5.22, 5.14], "O20": [6.24, 3.5, 5.52], "O21": [0.19, 0.56, 0.43], "O22": [4.6, 7.07, 7.99], "O23": [7.41, 7.14, 4.8], "O24": [0.77, 10.2, 3.79], "O25": [3.66, 10.44, 4.67], "O26": [0.07, 10.2, 6.84], "O27": [3.08, 10.4, 7.68], "O28": [3.69, 4.33, 6.91], "O29": [3.76, 1.9, 5.94], "O30": [10.2, -0.07, 9.42], "O31": [2.92, 2.02, 8.66], "O32": [1.68, 2.32, 4.25], "O33": [6.6, 6.89, 9.81], "O34": [0.8, 1.76, 6.66], "O35": [5.22, 6.02, 5.3], "O36": [10.17, 5.62, 4.28], "O37": [10.24, 1.79, 2.98], "O38": [8.07, 9.63, 7.39], "O39": [2.84, 6.3, 2.16], "O40": [9.06, 10.29, 1.9], "O41": [8.75, 6.04, 10.92], "O42": [6.71, 9.46, 3.83], "O43": [2.85, 5.44, 9.22], "O44": [2.15, 10.86, 10.16], "O45": [7.63, 2.49, 3.04], "O46": [9.8, 7.99, 6.16], "O47": [0.65, 5.04, 10.47], "O48": [8.58, 4.92, 1.79], "O49": [0.96, 8.74, 9.03], "O50": [7.55, 6.92, 7.42], "O51": [1.6, 6.89, 7.17], "O52": [6.26, 4.65, 7.89], "O53": [5.37, 1.07, 2.92], "O54": [9.03, 4.99, 6.86], "O55": [10.57, 6.73, 1.85], "O56": [10.1, 6.87, 8.51], "O57": [10.09, 3.06, 0.39], "O58": [6.09, 0.96, 6.67], "O59": [9.24, 8.35, 3.64], "O60": [0.41, 4.04, 2.4], "O61": [6.71, 10.44, 1.16], "O62": [7.72, 7.58, 1.28], "O63": [10.16, 8.82, 0.2], "O64": [8.83, 10.87, 4.72], "O65": [4.8, 6.33, 11.43], "O66": [9.67, 2.81, 5.3], "O67": [4.3, 3.73, 10.22], "O68": [3.55, 7.81, 4.91], "O69": [1.77, 8.99, 1.58], "O70": [2.76, 0.76, 2.15], "O71": [5.67, 1.89, 8.96], "O72": [5.43, 10.08, 8.53], "Zr73": [6.92, 5.76, 0.53], "Zr74": [5.48, 7.71, 4.08], "Zr75": [2.1, 3.29, 6.04], "Zr76": [3.45, 6.35, 6.39], "Zr77": [9.7, 1.86, 10.3], "Zr78": [2.2, 3.52, 9.95], "Zr79": [5.98, 2.73, 10.94], "Zr80": [10.01, 8.99, 7.95], "Zr81": [4.66, 10.47, 6.44], "Zr82": [8.51, 6.56, 3.11], "Zr83": [-0.11, 6.03, 6.3], "Zr84": [0.94, 1.93, 1.68], "Zr85": [8.24, 5.58, 8.99], "Zr86": [4.92, 5.52, 9.45], "Zr87": [8.14, 9.26, 0.3], "Zr88": [8.09, 9.03, 5.37], "Zr89": [9.41, 3.56, 3.41], "Zr90": [4.7, 10.61, 1.38], "Zr91": [6.38, 8.25, 8.31], "Zr92": [7.22, 0.53, 8.55], "Zr93": [1.25, 6.65, 9.27], "Zr94": [5.25, 2.88, 7.09], "Zr95": [7.05, 5.39, 6.02], "Zr96": [2.51, 9.1, 3.61], "Zr97": [10.63, 8.91, 2.32], "Zr98": [10.33, 5.08, 0.46], "Zr99": [10.6, 0.93, 4.9], "Zr100": [3.9, 0.38, 9.58], "Zr101": [9.94, 3.18, 7.4], "Zr102": [0.9, 9.53, 11.03], "Zr103": [3.56, 7.54, 0.77], "Zr104": [1.12, 0.43, 8.23], "Zr105": [6.09, 3.96, 3.24], "Zr106": [1.28, 5.77, 3.23], "Zr107": [3.61, 1.68, 3.81], "Ce108": [7.44, 0.43, 2.96]}}, "gap_in_hse06_ev": 5.35, "gap_in_r2scan_ev": 4.2, "levels": [{"charges": "+1/0", "above_valence_edge_in_hse06_ev": 0.8, "below_conduction_edge_in_hse06_ev": 4.55, "above_valence_edge_in_r2scan_ev": 0.19, "notes_on_hse06": ["Here a carrier lies mainly on the film's atoms beyond the defect's first neighbours at charge +1, in a trap that the film has anyway or that the defect made."]}, {"charges": "0/−1", "above_valence_edge_in_hse06_ev": 3.29, "below_conduction_edge_in_hse06_ev": 2.06, "above_valence_edge_in_r2scan_ev": 2.92}], "vertical_levels": [{"from_charge": "0", "to_charge": "−1", "above_valence_edge_in_hse06_ev": 4.42, "below_conduction_edge_in_hse06_ev": 0.93}, {"from_charge": "−1", "to_charge": "0", "above_valence_edge_in_hse06_ev": 2.14, "below_conduction_edge_in_hse06_ev": 3.21}], "states_in_hse06": [{"charge": "+1", "unpaired_electrons": 1, "carriers": "some trapped elsewhere in the film", "lowest_of_the_charges_tried_at_fermi_levels": "below 0.80 eV", "formation_energy_in_r2scan_ev": 0.24, "correction_included_in_hse06_ev": 0.15, "bonds_of_the_added_Ce": "O at 2.15, O at 2.18, O at 2.26, O at 2.27, O at 2.29, O at 2.31, O at 2.86 Å", "atoms_with_most_spin": [{"atom": "O21", "spin": 0.83, "from_the_added_atom_angstrom": 4.3, "bonds": "Zr at 2.19, Zr at 2.27, Zr at 2.46 Å"}], "other_minima": [{"uncorrected_energy_over_this_in_hse06_ev": 0.22, "unpaired_electrons": 1}], "unpaired_electrons_tried_in_either_method": [1], "starts": {"HSE06": 3, "r²SCAN": 9}, "largest_force_ev_per_angstrom": 0.037, "relaxed_positions_of_atoms_that_moved_over_0.15_angstrom": {"O40": [9.25, 10.33, 1.66], "O61": [6.73, 10.26, 1.12], "O64": [8.91, 10.83, 4.84], "Zr84": [1.01, 2.0, 1.92], "Zr102": [0.97, 9.4, 11.0], "Ce108": [7.59, 0.48, 2.91]}}, {"charge": "0", "unpaired_electrons": 0, "lowest_of_the_charges_tried_at_fermi_levels": "above 0.80 eV and below 3.29 eV", "formation_energy_in_r2scan_ev": 0.43, "bonds_of_the_added_Ce": "O at 2.13, O at 2.15, O at 2.25, O at 2.27, O at 2.28, O at 2.32, O at 2.93 Å", "unpaired_electrons_tried_in_either_method": [0], "starts": {"HSE06": 1, "r²SCAN": 8}, "largest_force_ev_per_angstrom": 0.04, "relaxed_positions_of_atoms_that_moved_over_0.15_angstrom": {"O40": [9.14, 10.24, 1.77], "O61": [6.69, 10.29, 1.12], "O64": [8.91, 10.82, 4.84]}}, {"charge": "−1", "unpaired_electrons": 1, "carriers": "on or beside the defect", "lowest_of_the_charges_tried_at_fermi_levels": "above 3.29 eV", "formation_energy_in_r2scan_ev": 3.34, "correction_included_in_hse06_ev": 0.0, "bonds_of_the_added_Ce": "O at 2.23, O at 2.25, O at 2.35, O at 2.38, O at 2.40, O at 2.48, O at 2.86 Å", "atoms_with_most_spin": [{"atom": "Ce108", "spin": 0.99}], "unpaired_electrons_tried_in_either_method": [1], "starts": {"HSE06": 1, "r²SCAN": 7}, "largest_force_ev_per_angstrom": 0.044, "relaxed_positions_of_atoms_that_moved_over_0.15_angstrom": {"O7": [7.97, 9.35, 9.6], "O9": [5.73, 8.78, 6.24], "O40": [9.21, 10.12, 1.62], "O45": [7.63, 2.72, 3.06], "O53": [5.3, 1.07, 2.75], "O61": [6.67, 10.15, 0.95], "O63": [10.28, 8.64, 0.05], "O64": [8.96, 10.81, 4.86], "Zr80": [9.88, 9.01, 8.12], "Zr87": [8.23, 9.12, 0.19], "Zr97": [10.67, 8.79, 2.22], "Ce108": [7.6, 0.5, 2.85]}}]}